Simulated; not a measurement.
{"formula": "CsRbV2Br8", "space_group": "R-3", "property": "band gap", "method": {"name": "HSE06, without phonons or spin–orbit coupling", "program": "dft", "known_error": "In our tests on 44 magnetic insulators of 3d metals, HSE06 missed the measured gap, mostly an edge of absorption, by 0.7 eV on average, and was usually too wide."}, "notes": ["The least direct gap is taken within one spin.", "Excitations within a partly filled d shell can absorb light far below this gap.", "Coordinates of k are in the reciprocal axes of the conventional cell.", "The remaining notes are on the crystal's structure and ground state.", "r²SCAN+U+rVV10 can choose the wrong magnetic order, or give one to a crystal that really has none."], "caution": "The crystal's structure or ground state is in some doubt; see the notes after the results.", "structure": {"cell": {"a": 7.203, "c": 29.37}, "sites": [["Cs", "3a", 0, 0, 0], ["Rb", "3b", 0, 0, 0.5], ["V", "6c", 0, 0, 0.258], ["Br", "6c", 0, 0, 0.339], ["Br", "18f", -0.0067, 0.3968, 0.4363]], "relaxed_in": "r²SCAN+U+rVV10 (U = 1 eV on V)", "starting_structure": "a calculated one from the Alexandria database"}, "values": {"band_gap_eV": 3.22, "gap_type": "indirect, but nearly direct", "valence_top_at": "zone-boundary point k = (0, 0.5, 1)", "conduction_bottom_at": "zone-boundary point k = (0, 0, 1.5)", "least_direct_gap_eV": 3.24, "least_direct_gap_at": "zone-boundary point k = (0, 0.5, 1)", "sizes_of_the_largest_moments_within_atomic_spheres_μB": {"V": 1.75}}, "ground_state": {"method": "r²SCAN+U+rVV10", "program": "dft", "energy_above_hull_meV_per_atom": 88, "band_gap_eV": 2.05, "magnetic_order": "ferromagnetic", "kind_of_order_is_decided_in_this_method": false}, "notes_on_the_results": {"notes": ["Both edges belong to the majority spin.", "The remaining notes are on the crystal's structure and ground state.", "The magnetic order is undecided, since the lowest states are too close to rank with confidence.", "The gap depends on the order: in r²SCAN+U+rVV10 and on the same k-points, another state, with opposed spins and no net moment, has a gap that is 0.14 eV wider."]}, "run_times": {"this_property": ["HSE06 single point with band energies (12 atoms, 25 k-points, bands at 4 k-points, spin-polarised): 70 s on 16 vCPUs (Intel Xeon)."]}}